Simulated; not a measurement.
{"formula": "Li2ZnCl4", "space_group": "Pnma", "property": "large polarons", "method": {"name": "r²SCAN, by Fröhlich's model and Feynman's solution of it, from the band masses, the Born charges and the vibrations at Γ", "program": "dft", "known_error": "In our tests on six simple semiconductors and halides, the electrons' coupling lay within 20% of the value that follows from measurements in five (listed by Devreese, arXiv:cond-mat/0004497) and was half of it in CuCl (whose measured phonon we took from memory), and holes, edges of d or f bands and compounds of Pb, Bi or Po weren't tested."}, "notes": ["Masses are in electron masses, at the polar phonons' energy from each band edge, and α is the Fröhlich coupling. The model leaves out short-range forces, which can trap a carrier whatever its α.", "The remaining notes are on the crystal's structure and ground state.", "The gap of a halide in r²SCAN is typically 25 to 35% too narrow, by our tests."], "structure": {"cell": {"a": 12.722, "b": 7.383, "c": 6.082}, "sites": [["Li", "4a", 0, 0, 0], ["Li", "4c", 0.2311, 0.25, 0.4943], ["Zn", "4c", 0.4113, 0.25, 0.9166], ["Cl", "4c", 0.074, 0.25, 0.7462], ["Cl", "4c", 0.411, 0.25, 0.2837], ["Cl", "8d", 0.1657, 0.5071, 0.2509]], "relaxed_in": "r²SCAN", "starting_structure": "a measured one from the Crystallography Open Database"}, "values": {"electron_frohlich_coupling": 3.22, "electron_polaron_binding_meV": 133, "electron_polaron_mass_m_e": 1.1, "hole_frohlich_coupling": 7.36, "hole_polaron_binding_meV": null, "hole_polaron_mass_m_e": null, "mean_longitudinal_polar_phonon_meV": 40}, "ground_state": {"method": "r²SCAN", "program": "dft", "energy_above_hull_meV_per_atom": 0, "magnetic_order": "none"}, "notes_on_the_results": {"notes": ["ε∞ is 2.84 and ε₀ is 8.22, and 1/ε∞ − 1/ε₀, as a mean over directions, is 0.230. The longitudinal polar modes that screen most lie between 25 and 45 meV.", "Electrons, at Γ: the conductivity mass is 0.57, and α uses ⟨√m⟩² = 0.56. Summed over the polar modes, α is 3.22, and with a mean phonon of 40 meV the length √(ħ/2mω) is 13.1 Å. The polaron is bound by 133 meV, and its mass is 1.1.", "Holes, at Γ: the conductivity mass is 3.0, and α uses ⟨√m⟩² = 3.0, over 2 bands. Summed over the polar modes, α is 7.36, and with a mean phonon of 40 meV the length √(ħ/2mω) is 5.7 Å. The polaron is bound by 344 meV, and its mass is 75. With the band's anisotropy, the coupling adds to the polaron's mass, to first order, as α = 8.57 would in a round band. The bands' mixing, which is left out, would make the polaron heavier. By direction and band, the masses run from about 0.66 to 7.0 or more, so one mass stands for them only roughly. The polaron's binding and mass count as no value, since so strongly coupled a carrier may well trap itself and hop, which a large polaron's model doesn't describe.", "Each band within 0.12 eV of an edge is calculated out to 0.4 Å⁻¹ from it, and interpolated smoothly between the calculated directions. The conductivity mass is from the carriers' mean squared speed in those bands, by Boltzmann's weights. Their kT is set to two fifths of the phonons' energy, so that a parabolic band's current would be carried at that energy.", "For the coupling and the range of masses, a band is taken as a parabola in each direction, which understates α and the polaron's mass where it flattens further out. Where it doesn't reach the phonons' energy, the parabola is fitted where it comes nearest to that, and is rough. In the coupling, a split-off band counts by its Boltzmann factor at 300 K, or is left out if it's over 0.04 eV away and flat in some direction. A polaron's mass is the conductivity mass times the factor that Feynman's whole solution gives for the ellipsoid that best fits its band."]}, "run_times": {"this_property": ["r²SCAN DFPT Γ-point phonons, permittivity and Born charges with their ground state (28 atoms, 18 k-points, further k-points of its own for the field's response): 81 s on 16 vCPUs (Intel Xeon).", "r²SCAN single point with band energies (28 atoms, 18 k-points, bands at 56 k-points): 22 s on 16 vCPUs (Intel Xeon).", "Together these used 27 vCPU-minutes."]}}